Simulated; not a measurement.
{"formula": "Fe2Ni8Cu", "space_group": "C2/m", "property": "Bader charges", "method": {"name": "r²SCAN, with Bader's analysis of the density", "program": "our DFT code", "known_error": "In our tests on over 100 crystals, our DFT code's and VASP's mean charges of an element differed by 0.01 e in the median, and by about 0.3 e at most, in perchlorates, where our DFT code's match a calculation with all the electrons."}, "notes": ["Sites are numbered by element in the order of the structure's list, and are given only where an element's atoms differ by 0.05 e or more.", "A Bader charge is not an oxidation state: in a salt it's usually smaller, and in an alloy it also counts how the atoms share the space.", "Our own script averages the atoms' charges, and gives any maximum of the density on a bond between two like atoms of a non-metal or metalloid to those atoms.", "Electrons between the atoms, as in an electride, count as an atom's unless the density has a maximum there.", "The remaining notes are on the crystal's structure and ground state.", "r²SCAN puts the magnetic metals Cr, Fe and Co too low in energy beside many of their compounds, so one that has been made can seem unstable, most of all where that element is among its competing phases.", "r²SCAN can give a metal moments that are too large, or that the real one lacks, and can choose the wrong order."], "structure": {"cell": {"a": 12.669, "b": 3.53, "c": 5.504, "beta": 104.67}, "sites": [["Fe", "4i", 0.3609, 0, 0.8145], ["Ni", "4i", 0.0895, 0, 0.4558], ["Ni", "4i", 0.1818, 0, 0.9046], ["Ni", "4i", 0.2715, 0, 0.3635], ["Ni", "4i", 0.4537, 0, 0.2715], ["Cu", "2a", 0, 0, 0]], "relaxed_in": "r²SCAN", "starting_structure": "a calculated one from the Alexandria database"}, "values": {"mean_charges_e": {"Fe": 0.5, "Ni": -0.11, "Cu": -0.1}, "charges_of_unlike_sites_e": {"Ni1": -0.09, "Ni2": -0.14, "Ni3": -0.12, "Ni4": -0.09}, "mean_basin_volumes_Å3": {"Fe": 10.2, "Ni": 11.0, "Cu": 10.9}}, "ground_state": {"method": "r²SCAN", "program": "our DFT code", "energy_above_hull_meV_per_atom": 55, "magnetic_order": "ferromagnetic"}, "run_times": {"this_property": ["Our DFT code, r²SCAN single point with Bader charges (11 atoms, 800 k-points, spin-polarised): 84 s on 16 vCPUs (AMD EPYC)."]}}